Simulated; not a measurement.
{"formula": "K2ScPuO6", "space_group": "Fm-3m", "property": "relaxed structure and formation energy", "method": {"name": "r²SCAN", "program": "dft", "known_error": "On compounds of Pa to Cm in our tests, with or without rVV10, it missed over 50 measured formation enthalpies by 0.07 to 0.08 eV per atom and 147 volumes by 2.2% on average."}, "notes": ["A learned potential took the relaxation's first steps, and DFT finished it. No distortion of lower symmetry was looked for, except any that an order of spins or orbitals brings, so the crystal may be unstable against one.", "The values with spin–orbit coupling rest on a further run, with no atom moved and the spins started along c. All the others leave it out. With Pa to Cm we haven't tested the coupling's effect on the formation energy against measurement, and it can differ much between functionals and between programs.", "The hull is built from a list of measured and predicted phases of these elements, in the same method. Most of those were relaxed by a learned potential and then loosely by DFT, which in a few left the potential's cell as it was.", "In our tests the cohesive energies of 22 transition metals missed by 0.4 eV per atom on average, and a compound carries its elements' errors in proportion.", "In our tests the cohesive energies of Th to Cm missed by up to 1 eV per atom.", "The density takes Pu's mass number as 244.", "The formation energy is relative to bcc K, hcp Sc (ferromagnetic in r²SCAN, unlike the real metal; the moments lower that metal by about 40 meV per Sc atom), distorted δ-Pu (not its usual form, antiferromagnetic in r²SCAN, unlike the real metal) and O₂ molecules.", "Our list of phases has no other structure of this formula, so none was compared.", "A partly filled 5f shell has several states in r²SCAN, and a calculation can end in one that is up to 0.1 eV per atom above the lowest, with another gap and another ranking of the magnetic orders.", "The moments on plutonium are the spins alone, without the orbital moment, which opposes the spin and is usually as large or larger. The real moments on plutonium, and their order, may be quite different, or they may vanish.", "Plutonium has no stable isotope, so this crystal is radioactive.", "Its gap is called direct or indirect in the zone of the magnetic cell, which is twice as large as the crystal's primitive cell and folds its bands. r²SCAN puts the filled 5f levels of plutonium too high and the empty ones too low, so the real gap may be much wider than r²SCAN's, as it was by 1.5 to 2 eV in our tests of three dioxides.", "With spin–orbit coupling a gap in r²SCAN is usually too narrow, so it needn't be nearer the real one than the gap without.", "r²SCAN can choose the wrong magnetic order, or give one to a crystal that really has none."], "values": {"formation_energy_eV_per_atom": -2.711, "energy_above_hull_meV_per_atom": 0, "cohesive_energy_eV_per_atom": 5.31, "band_gap_eV": 1.92, "gap_is_direct": true, "least_direct_gap_eV": 1.92, "density_g_per_cm3": 5.52, "volume_Å3_per_atom": 13.93, "magnetic_order": "antiferromagnetic", "kind_of_order_is_decided_in_this_method": true, "net_moment_μB_per_formula_unit": 0.0, "formation_energy_with_spin_orbit_eV_per_atom": -2.777, "band_gap_with_spin_orbit_eV": 1.51, "dimensions_of_bonding": 3, "is_polar": false, "nearest_neighbours_Å": {"Pu–O": 2.0, "Sc–O": 2.11, "K–O": 2.91}, "neighbours": {"K": "12 O at 2.91 Å [KO₁₂ cuboctahedron]", "Sc": "6 O at 2.11 Å [ScO₆ octahedron]", "Pu": "6 O at 2.00 Å [PuO₆ octahedron]", "O": "1 Pu at 2.00 Å, 1 Sc at 2.11 Å and 4 K at 2.91 Å"}, "shortest_distances_of_other_pairs_Å": {"K–Sc": 3.56, "K–Pu": 3.56}, "lowest_mixture_of_other_formulas": [{"formula": "K5Pu3O12", "space_group": "P-62m", "share_of_atoms": 0.5, "formation_energy_eV_per_atom": -2.46, "structure_is_from": "Alexandria"}, {"formula": "Sc2O3", "space_group": "Ia-3", "share_of_atoms": 0.25, "formation_energy_eV_per_atom": -3.857, "structure_is_from": "the Materials Project"}, {"formula": "K2PuO4", "space_group": "I4/mmm", "share_of_atoms": 0.175, "formation_energy_eV_per_atom": -2.475, "structure_is_from": "the Materials Project"}, {"formula": "KO2", "space_group": "P2_1/c", "share_of_atoms": 0.075, "formation_energy_eV_per_atom": -0.941, "structure_is_from": "the Materials Project"}], "energy_above_that_mixture_meV_per_atom": -13}, "structure": {"cell": {"a": 8.23}, "sites": [["K", "8c", 0.25, 0.25, 0.25], ["Sc", "4a", 0, 0, 0], ["Pu", "4b", 0.5, 0.5, 0.5], ["O", "24e", 0.2566, 0, 0]], "relaxed_in": "r²SCAN", "before_relaxation": {"source": "a calculated one from the Alexandria database", "space_group": "Fm-3m", "cell": {"a": 8.322}, "sites": [["K", "8c", 0.25, 0.25, 0.25], ["Sc", "4a", 0, 0, 0], ["Pu", "4b", 0.5, 0.5, 0.5], ["O", "24e", 0.2566, 0, 0]]}}, "notes_on_the_results": {"notes": ["Through its 6 O, Sc shares corners with 6 Pu. Through its 6 O, Pu shares corners with 6 Sc. That count leaves out K.", "The relaxed crystal is itself among the listed phases, one from Alexandria."]}, "run_times": {"relaxation_and_ground_state": ["The learned potential PET-OMat, first guess at the structure, which DFT may not use (10 atoms): 9 s on 4 vCPUs (AMD EPYC).", "r²SCAN single point, 8 runs: from 5 s (10 atoms, 4×4×4 k-mesh, light settings) to 25 s (10 atoms, 4×4×4 k-mesh, spin-polarised) on 4 vCPUs, summing to 1.7 min.", "r²SCAN single point, 3 runs (20 atoms, spin-polarised): from 8 s (32 k-points, light settings) to 18 s (256 k-points) on 16 vCPUs, summing to 36 s.", "r²SCAN relaxation (10 atoms, 4×4×4 k-mesh, spin-polarised, 3 steps): 31 s on 4 vCPUs (Intel Xeon).", "r²SCAN single point with band energies, 2 runs (20 atoms, 256 k-points, spin-polarised): 45 s (bands at 39 k-points) and 63 s (bands at 46 k-points) on 16 vCPUs (Intel Xeon).", "r²SCAN single point with band energies (20 atoms, 25 k-points, bands at 9 k-points, spin-polarised): 39 s on 4 vCPUs (Intel Xeon).", "r²SCAN+SOC single point with band energies, 2 runs (20 atoms, 25 k-points): 88 s (bands at 9 k-points) and 11 min (with a search for the band edges over many further k-points) on 16 vCPUs (Intel Xeon).", "Together these used 4.2 vCPU-hours."]}}